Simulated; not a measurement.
{"material": "Pb(001) on Pt₂Si(100) (ThH₂ structure)", "family": "metal films on silicides and a germanide", "design": {"metal": "Pb(001)", "substrate": "Pt2Si(100)"}, "interface": "Pb(001) on Pt₂Si(100) (ThH₂ structure)", "metal_structure": "fcc", "model": "A clean film on a clean face, at 0 K. It is strained to a common cell with at least six of its atoms to a layer, and never to a smaller one or a multiple of that, even where the two lattices match, so it usually meets the face at many different sites. The work of adhesion is the work to part them, or twice the metal's surface energy if that is less. The contact angle follows from it by the Young–Dupré equation.", "method": "r²SCAN+rVV10 with PAW at 450 eV, in the DFT code. The learned potential PET-MAD searched for the face's reconstruction and the film's placing, and DFT relaxed the lowest that it found, with the ceramic's lower half held and the film's outer layers rigid. There is no dipole correction. Each material's crystal and surface energy, and an insulator's band edges, were calculated once beforehand, and aren't among this design's timed runs.", "check_against_measurements": {"summary": "No measurement of wetting was found for these crystals, so the values are unchecked. On insulating oxides and halides, the same method's changes were 0.73 J/m² off, against 0.84 for predicting none.", "properties": {}}, "caution": "Some of these results are doubtful; see the notes after them.", "work_of_adhesion_J_per_m2": 0.93, "work_to_part_J_per_m2": 1.73, "work_to_part_before_sides_relax_J_per_m2": 2.2, "work_to_part_by_PET_MAD_J_per_m2": 1.39, "given_back_as_sides_relax_J_per_m2": {"film": 0.34, "ceramic": 0.13}, "contact_angle_degrees": 0, "metal_surface_energy_J_per_m2": 0.47, "ceramic_surface_energy_mean_of_both_faces_J_per_m2": 2.01, "first_layer_above_highest_ceramic_atom_angstrom": 2.25, "first_layer_to_nearest_ceramic_atom": {"Pb–Pt": {"least_angstrom": 2.75, "mean_angstrom": 2.9, "film_atoms": 11, "film_atoms_near_the_least": 10, "near_means_within_angstrom": 0.35}, "Pb–Si": {"least_angstrom": 2.97, "mean_angstrom": 3.37, "film_atoms": 11, "film_atoms_near_the_least": 4, "near_means_within_angstrom": 0.35}}, "in_the_top_angstrom_of_a_cell_of_the_bare_face": "1 Si and 2 Pt", "area_angstrom2": 140.1, "film_principal_strains": [0.0458, -0.0078], "angle_as_laid_between_film_shortest_in_plane_bond_and_face_shortest_repeat_degrees": 26.7, "k_mesh": [3, 2, 1], "crystals": ["Pt₂Si is indexed in I4/mmm, with a = 3.935 Å, c = 5.933 Å, as DFT relaxed it. It started from the Crystallography Open Database's entry 1539010, which PET-MAD relaxed first."], "structure_relaxed_by_PET_MAD": {"cell_angstrom": [[-7.869, 0.0, 0.0], [-3.935, -17.799, 0.0], [0.0, 0.0, 28.994]], "elements": ["Pt", "Pt", "Pt", "Pt", "Pt", "Pt", "Pt", "Pt", "Pt", "Pt", "Pt", "Pt", "Si", "Si", "Si", "Si", "Si", "Si", "Pt", "Pt", "Pt", "Pt", "Pt", "Pt", "Pt", "Pt", "Pt", "Pt", "Pt", "Pt", "Si", "Si", "Si", "Si", "Si", "Si", "Pt", "Pt", "Pt", "Pt", "Pt", "Pt", "Pt", "Pt", "Pt", "Pt", "Pt", "Pt", "Si", "Si", "Si", "Si", "Si", "Si", "Pt", "Pt", "Pt", "Pt", "Pt", "Pt", "Pt", "Pt", "Pt", "Pt", "Pt", "Pt", "Si", "Si", "Si", "Si", "Si", "Si", "Pt", "Pt", "Pt", "Pt", "Pt", "Pt", "Pt", "Pt", "Pt", "Pt", "Pt", "Pt", "Si", "Si", "Si", "Si", "Si", "Si", "Pb", "Pb", "Pb", "Pb", "Pb", "Pb", "Pb", "Pb", "Pb", "Pb", "Pb", "Pb", "Pb", "Pb", "Pb", "Pb", "Pb", "Pb", "Pb", "Pb", "Pb", "Pb", "Pb", "Pb", "Pb", "Pb", "Pb", "Pb", "Pb", "Pb", "Pb", "Pb", "Pb", "Pb", "Pb", "Pb", "Pb", "Pb", "Pb", "Pb", "Pb", "Pb", "Pb", "Pb"], "positions_angstrom": [[-5.905, -7.318, 5.615], [-5.905, -1.385, 5.615], [-1.97, -7.318, 5.615], [-1.97, -1.385, 5.615], [-5.905, -13.251, 5.615], [-9.839, -13.251, 5.615], [-5.905, -10.486, 5.616], [-5.905, -4.554, 5.616], [-9.839, -10.486, 5.616], [-1.97, -4.554, 5.616], [-5.905, -16.419, 5.616], [-9.839, -16.419, 5.616], [-7.872, -11.868, 5.5], [-7.872, -5.935, 5.5], [-3.938, -11.868, 5.5], [-3.938, -5.935, 5.5], [-3.938, -0.002, 5.5], [-0.003, -0.002, 5.5], [-7.871, -10.371, 7.544], [-7.871, -4.438, 7.544], [-3.936, -10.371, 7.544], [-3.936, -4.438, 7.544], [-7.871, -16.304, 7.544], [-3.936, -16.304, 7.544], [-7.871, -7.43, 7.544], [-7.871, -1.497, 7.544], [-3.936, -7.43, 7.544], [-3.936, -1.497, 7.544], [-7.871, -13.363, 7.544], [-3.936, -13.363, 7.544], [-5.904, -8.9, 7.466], [-5.904, -2.967, 7.466], [-1.969, -8.9, 7.466], [-1.969, -2.967, 7.466], [-5.904, -14.833, 7.466], [-9.838, -14.833, 7.466], [-5.902, -7.416, 9.503], [-5.902, -1.483, 9.503], [-1.967, -7.416, 9.503], [-1.967, -1.483, 9.503], [-5.902, -13.349, 9.503], [-9.836, -13.349, 9.503], [-5.902, -10.382, 9.503], [-5.902, -4.45, 9.503], [-9.836, -10.382, 9.503], [-1.967, -4.45, 9.503], [-5.902, -16.316, 9.503], [-9.836, -16.316, 9.503], [-7.869, -11.866, 9.503], [-7.869, -5.933, 9.503], [-3.935, -11.866, 9.503], [-3.935, -5.933, 9.503], [-3.935, 0.0, 9.503], [0.0, 0.0, 9.503], [-7.857, -10.357, 11.467], [-7.863, -4.468, 11.481], [-3.929, -10.353, 11.474], [-3.949, -4.459, 11.477], [-7.862, -16.284, 11.467], [-3.93, -16.276, 11.466], [-7.876, -7.448, 11.474], [-7.873, -1.523, 11.468], [-3.945, -7.444, 11.467], [-3.942, -1.517, 11.468], [-7.855, -13.341, 11.477], [-3.939, -13.334, 11.479], [-5.901, -8.899, 11.603], [-5.908, -2.986, 11.569], [-1.967, -8.899, 11.59], [-1.971, -2.983, 11.565], [-5.897, -14.812, 11.565], [-9.831, -14.817, 11.563], [-5.907, -7.356, 13.534], [-5.914, -1.49, 13.551], [-1.988, -7.358, 13.522], [-1.994, -1.433, 13.536], [-5.891, -13.31, 13.568], [-9.833, -13.323, 13.511], [-5.9, -10.44, 13.546], [-5.912, -4.484, 13.582], [-9.816, -10.442, 13.52], [-1.971, -4.471, 13.52], [-5.892, -16.301, 13.552], [-9.813, -16.357, 13.543], [-7.86, -11.842, 13.404], [-7.907, -5.964, 13.402], [-3.898, -11.833, 13.4], [-3.944, -5.954, 13.402], [-3.937, 0.003, 13.36], [0.0, 0.005, 13.344], [-10.432, -7.244, 16.246], [-6.854, -5.734, 16.194], [-11.774, -3.174, 15.272], [-12.814, -12.004, 16.186], [-9.287, -10.431, 16.242], [-13.802, -8.879, 15.957], [-14.061, -17.576, 16.186], [-11.698, -14.969, 15.239], [-15.765, -14.612, 15.267], [-11.922, -20.594, 15.243], [-17.409, -17.986, 16.193], [-12.621, -6.252, 18.532], [-9.51, -4.778, 18.33], [-6.457, -3.051, 18.41], [-14.948, -11.448, 18.493], [-11.601, -9.585, 18.452], [-8.112, -8.113, 18.468], [-16.389, -15.808, 18.474], [-13.224, -14.656, 18.392], [-10.167, -12.936, 18.328], [-15.095, -19.709, 18.471], [-11.794, -17.739, 18.56], [-10.547, -7.216, 21.017], [-7.327, -5.598, 21.017], [-11.977, -3.98, 21.017], [-12.335, -12.07, 21.017], [-9.116, -10.452, 21.017], [-13.766, -8.834, 21.017], [-14.124, -16.924, 21.017], [-10.904, -15.306, 21.017], [-15.554, -13.688, 21.017], [-12.693, -20.16, 21.017], [-17.343, -18.542, 21.017], [-12.872, -6.407, 23.494], [-9.652, -4.789, 23.494], [-6.433, -3.171, 23.494], [-14.66, -11.261, 23.494], [-11.441, -9.643, 23.494], [-8.222, -8.025, 23.494], [-16.448, -16.115, 23.494], [-13.229, -14.497, 23.494], [-10.01, -12.879, 23.494], [-15.018, -19.351, 23.494], [-11.798, -17.733, 23.494]]}, "structure_relaxed_by_DFT": {"cell_angstrom": [[-7.869, 0.0, 0.0], [-3.935, -17.799, 0.0], [0.0, 0.0, 28.994]], "elements": ["Pt", "Pt", "Pt", "Pt", "Pt", "Pt", "Pt", "Pt", "Pt", "Pt", "Pt", "Pt", "Si", "Si", "Si", "Si", "Si", "Si", "Pt", "Pt", "Pt", "Pt", "Pt", "Pt", "Pt", "Pt", "Pt", "Pt", "Pt", "Pt", "Si", "Si", "Si", "Si", "Si", "Si", "Pt", "Pt", "Pt", "Pt", "Pt", "Pt", "Pt", "Pt", "Pt", "Pt", "Pt", "Pt", "Si", "Si", "Si", "Si", "Si", "Si", "Pt", "Pt", "Pt", "Pt", "Pt", "Pt", "Pt", "Pt", "Pt", "Pt", "Pt", "Pt", "Si", "Si", "Si", "Si", "Si", "Si", "Pt", "Pt", "Pt", "Pt", "Pt", "Pt", "Pt", "Pt", "Pt", "Pt", "Pt", "Pt", "Si", "Si", "Si", "Si", "Si", "Si", "Pb", "Pb", "Pb", "Pb", "Pb", "Pb", "Pb", "Pb", "Pb", "Pb", "Pb", "Pb", "Pb", "Pb", "Pb", "Pb", "Pb", "Pb", "Pb", "Pb", "Pb", "Pb", "Pb", "Pb", "Pb", "Pb", "Pb", "Pb", "Pb", "Pb", "Pb", "Pb", "Pb", "Pb", "Pb", "Pb", "Pb", "Pb", "Pb", "Pb", "Pb", "Pb", "Pb", "Pb"], "positions_angstrom": [[-5.905, -7.318, 5.615], [-5.905, -1.385, 5.615], [-1.97, -7.318, 5.615], [-1.97, -1.385, 5.615], [-5.905, -13.251, 5.615], [-9.839, -13.251, 5.615], [-5.905, -10.486, 5.616], [-5.905, -4.554, 5.616], [-9.839, -10.486, 5.616], [-1.97, -4.554, 5.616], [-5.905, -16.419, 5.616], [-9.839, -16.419, 5.616], [-7.872, -11.868, 5.5], [-7.872, -5.935, 5.5], [-3.938, -11.868, 5.5], [-3.938, -5.935, 5.5], [-3.938, -0.002, 5.5], [-0.003, -0.002, 5.5], [-7.871, -10.371, 7.544], [-7.871, -4.438, 7.544], [-3.936, -10.371, 7.544], [-3.936, -4.438, 7.544], [-7.871, -16.304, 7.544], [-3.936, -16.304, 7.544], [-7.871, -7.43, 7.544], [-7.871, -1.497, 7.544], [-3.936, -7.43, 7.544], [-3.936, -1.497, 7.544], [-7.871, -13.363, 7.544], [-3.936, -13.363, 7.544], [-5.904, -8.9, 7.466], [-5.904, -2.967, 7.466], [-1.969, -8.9, 7.466], [-1.969, -2.967, 7.466], [-5.904, -14.833, 7.466], [-9.838, -14.833, 7.466], [-5.902, -7.416, 9.503], [-5.902, -1.483, 9.503], [-1.967, -7.416, 9.503], [-1.967, -1.483, 9.503], [-5.902, -13.349, 9.503], [-9.836, -13.349, 9.503], [-5.902, -10.382, 9.503], [-5.902, -4.45, 9.503], [-9.836, -10.382, 9.503], [-1.967, -4.45, 9.503], [-5.902, -16.316, 9.503], [-9.836, -16.316, 9.503], [-7.869, -11.866, 9.503], [-7.869, -5.933, 9.503], [-3.935, -11.866, 9.503], [-3.935, -5.933, 9.503], [-3.935, 0.0, 9.503], [0.0, 0.0, 9.503], [-7.854, -10.354, 11.461], [-7.868, -4.464, 11.469], [-3.934, -10.345, 11.462], [-3.951, -4.468, 11.468], [-7.862, -16.256, 11.448], [-3.933, -16.266, 11.455], [-7.874, -7.453, 11.462], [-7.873, -1.53, 11.456], [-3.95, -7.443, 11.463], [-3.946, -1.542, 11.449], [-7.856, -13.329, 11.467], [-3.939, -13.334, 11.469], [-5.903, -8.899, 11.596], [-5.912, -2.995, 11.549], [-1.969, -8.899, 11.552], [-1.974, -2.987, 11.547], [-5.896, -14.801, 11.548], [-9.833, -14.811, 11.546], [-5.915, -7.342, 13.523], [-5.912, -1.485, 13.508], [-1.993, -7.355, 13.479], [-1.996, -1.425, 13.496], [-5.884, -13.32, 13.538], [-9.836, -13.322, 13.486], [-5.893, -10.45, 13.53], [-5.926, -4.475, 13.536], [-9.816, -10.443, 13.473], [-1.973, -4.475, 13.488], [-5.898, -16.312, 13.503], [-9.815, -16.367, 13.499], [-7.853, -11.846, 13.388], [-7.91, -5.965, 13.374], [-3.9, -11.833, 13.375], [-3.954, -5.948, 13.39], [-3.939, 0.001, 13.292], [-0.002, 0.003, 13.312], [-10.341, -7.22, 16.188], [-6.923, -5.715, 16.175], [-11.787, -3.166, 15.227], [-12.743, -12.009, 16.175], [-9.31, -10.494, 16.172], [-13.783, -8.876, 15.899], [-14.067, -17.525, 16.103], [-11.678, -14.962, 15.212], [-15.761, -14.616, 15.223], [-11.942, -20.603, 15.211], [-17.416, -18.037, 16.105], [-12.637, -6.333, 18.415], [-9.587, -4.723, 18.356], [-6.396, -3.123, 18.427], [-14.906, -11.377, 18.406], [-11.535, -9.571, 18.379], [-8.129, -8.144, 18.386], [-16.392, -15.945, 18.415], [-13.282, -14.583, 18.428], [-10.082, -12.984, 18.352], [-15.088, -19.57, 18.422], [-11.801, -17.738, 18.44], [-10.552, -7.223, 20.883], [-7.332, -5.604, 20.883], [-11.982, -3.986, 20.883], [-12.34, -12.077, 20.883], [-9.121, -10.459, 20.883], [-13.771, -8.841, 20.883], [-14.129, -16.931, 20.883], [-10.909, -15.313, 20.883], [-15.559, -13.695, 20.883], [-12.698, -20.167, 20.883], [-17.348, -18.549, 20.883], [-12.877, -6.414, 23.36], [-9.658, -4.796, 23.36], [-6.438, -3.177, 23.36], [-14.665, -11.268, 23.36], [-11.446, -9.65, 23.36], [-8.227, -8.032, 23.36], [-16.454, -16.122, 23.36], [-13.234, -14.504, 23.36], [-10.015, -12.886, 23.36], [-15.023, -19.358, 23.36], [-11.804, -17.74, 23.36]]}, "work_of_adhesion_is_capped": "The calculated work to part is larger than the metal's own work of cohesion, so the work of adhesion is the latter. The work to part is the interface's, and a margin of under about 0.1 J/m² doesn't settle which would break first.", "notes_on_the_results": {"warnings": ["The first layer's atoms have moved sideways against one another by 0.6 Å in rms, so that layer has turned or rearranged under the rest of the film, and the results are for that structure. In PET-MAD this placing takes 1.39 J/m² to part, against a median of 1.39 for all 16."]}, "run_times": ["search of a film's placings with PET-MAD (134 atoms): 92 s on 16 vCPUs (AMD EPYC).", "r²SCAN+rVV10 relaxation of a slab, 5 runs (44 to 134 atoms): 66 to 1,130 s each on 16 vCPUs (AMD EPYC, Intel Xeon)."]}